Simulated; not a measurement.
{"series": "β-Hydride elimination from iPr in MH2(iPr), in the gas", "what_changes": "the central atom, M", "about": "These values are gathered from the members' own records, and the series may have further members that aren't given here. A pair of members is compared in the methods that have both. The methods disagree on it if two put it in opposite orders, each by more than any stated margin, and it's otherwise too close to tell if one is within that margin. Signs are counted likewise. A percentage is null where the mean size is within the margin. Agreement between methods doesn't show that they're right.", "quantities": [{"quantity": "the reaction's enthalpy at 298 K, in kJ/mol", "methods_and_checks": ["Single points, in Gaussian bases, on PBE0-D3(BJ) structures, with shared vibrational and spin–orbit terms. CCSD(T) is in a triple-zeta basis, with MP2's correction to quadruple zeta. A member may never have been made. The check that follows covers only the members that are marked as within it. On 16 measured enthalpies of reductive elimination (of H2, CH4, SiH4 or a halogen, mostly from groups 13 and 14), ωB97M-V is off by a mean of 11 kJ/mol (3.7%), and passes the marks that were set beforehand."], "members": [{"member": "BH2(iPr)", "ωB97M-V": 126.4, "PBE0-D3(BJ)": 139.6, "r²SCAN-D4": 131.4, "ωB97M(2)": 126.0, "CCSD(T)": 119.6}, {"member": "AlH2(iPr)", "ωB97M-V": 99.2, "PBE0-D3(BJ)": 110.7, "r²SCAN-D4": 102.7, "ωB97M(2)": 98.7, "CCSD(T)": 94.3}, {"member": "GaH2(iPr)", "ωB97M-V": 91.6, "PBE0-D3(BJ)": 103.5, "r²SCAN-D4": 95.4, "ωB97M(2)": 94.5, "CCSD(T)": 93.3}, {"member": "InH2(iPr)", "ωB97M-V": 78.0, "PBE0-D3(BJ)": 89.9, "r²SCAN-D4": 81.8, "ωB97M(2)": 81.9, "CCSD(T)": 81.1}, {"member": "PH2(iPr)", "ωB97M-V": 91.0, "PBE0-D3(BJ)": 102.5, "r²SCAN-D4": 93.0, "ωB97M(2)": 93.3, "CCSD(T)": 88.7}, {"member": "AsH2(iPr)", "ωB97M-V": 87.5, "PBE0-D3(BJ)": 98.8, "r²SCAN-D4": 89.7, "ωB97M(2)": 91.6, "CCSD(T)": 88.0}, {"member": "SbH2(iPr)", "ωB97M-V": 87.9, "PBE0-D3(BJ)": 99.5, "r²SCAN-D4": 90.7, "ωB97M(2)": 92.3, "CCSD(T)": 90.1}, {"member": "BiH2(iPr)", "ωB97M-V": 86.0, "PBE0-D3(BJ)": 98.5, "r²SCAN-D4": 91.0, "ωB97M(2)": 91.8, "CCSD(T)": 89.9}], "agreement": {"margin": 4.0, "all methods": {"on_each_member's_sign": {"agree": 8, "disagree": 0}, "on_each_pair's_order": {"agree": 17, "disagree": 0, "too_close_to_tell": 11}}, "PBE0-D3(BJ) against ωB97M-V": {"on_each_member's_sign": {"agree": 8, "disagree": 0}, "on_each_pair's_order": {"agree": 20, "disagree": 0, "too_close_to_tell": 8}, "mean_difference": 11.9, "mean_absolute_difference_as_percent_of_the_mean_size": 12.8, "mean_absolute_difference_in_changes_between_members_as_percent_of_their_mean_size": 4.7}, "r²SCAN-D4 against ωB97M-V": {"on_each_member's_sign": {"agree": 8, "disagree": 0}, "on_each_pair's_order": {"agree": 20, "disagree": 0, "too_close_to_tell": 8}, "mean_difference": 3.51, "mean_absolute_difference_as_percent_of_the_mean_size": 3.8, "mean_absolute_difference_in_changes_between_members_as_percent_of_their_mean_size": 9.1}, "ωB97M(2) against ωB97M-V": {"on_each_member's_sign": {"agree": 8, "disagree": 0}, "on_each_pair's_order": {"agree": 18, "disagree": 0, "too_close_to_tell": 10}, "mean_difference": 2.81, "mean_absolute_difference_as_percent_of_the_mean_size": 3.3, "mean_absolute_difference_in_changes_between_members_as_percent_of_their_mean_size": 17.7}, "CCSD(T) against ωB97M-V": {"on_each_member's_sign": {"agree": 8, "disagree": 0}, "on_each_pair's_order": {"agree": 18, "disagree": 0, "too_close_to_tell": 10}, "mean_difference": -0.325, "mean_absolute_difference_as_percent_of_the_mean_size": 3.4, "mean_absolute_difference_in_changes_between_members_as_percent_of_their_mean_size": 30.8}}}, {"quantity": "the saddle point's enthalpy over the separate reactants at 298 K, in kJ/mol", "methods_and_checks": ["Single points, in Gaussian bases, on PBE0-D3(BJ) structures, with shared vibrational and spin–orbit terms. CCSD(T) is in a triple-zeta basis, with MP2's correction to quadruple zeta. A member may never have been made. The check that follows covers only the members that are marked as within it. A check on 9 measured activation energies (of β-hydride elimination from alkyls of B, Al and Ga, and of the decay of SiH4, Si2H6 and GeH4) missed its marks, as only 5 gave a saddle in PBE0. With ωB97M-V added for such saddles, 9 of the same cases give one, and ωB97M-V is off by a mean of 10 kJ/mol (6.3%), and most on Si2H6, whose saddle lies under its products. Its changes between like molecules are 83% off, and too few are clear for a verdict."], "members": [{"member": "AlH2(iPr)", "note": "It's within the check.", "ωB97M-V": 114.2, "PBE0-D3(BJ)": 104.7, "r²SCAN-D4": 92.6, "ωB97M(2)": 119.6, "CCSD(T)": 117.5}, {"member": "GaH2(iPr)", "note": "It's within the check.", "ωB97M-V": 133.8, "PBE0-D3(BJ)": 126.3, "r²SCAN-D4": 112.4, "ωB97M(2)": 134.5, "CCSD(T)": 131.9}, {"member": "InH2(iPr)", "ωB97M-V": 144.7, "PBE0-D3(BJ)": 139.0, "r²SCAN-D4": 126.1, "ωB97M(2)": 145.4, "CCSD(T)": 144.9}, {"member": "PH2(iPr)", "ωB97M-V": 293.2, "PBE0-D3(BJ)": 271.3, "r²SCAN-D4": 254.1, "ωB97M(2)": 294.0, "CCSD(T)": 280.1}, {"member": "AsH2(iPr)", "ωB97M-V": 267.8, "PBE0-D3(BJ)": 243.7, "r²SCAN-D4": 226.4, "ωB97M(2)": 268.6, "CCSD(T)": 251.1}, {"member": "BiH2(iPr)", "note": "PBE0-D3(BJ) gave no saddle here that could be followed down to both sides, so for this barrier the structures and vibrations of the saddle and the reactants are ωB97M-V's.", "ωB97M-V": 224.9, "PBE0-D3(BJ)": 202.9, "r²SCAN-D4": 188.8, "ωB97M(2)": 225.0, "CCSD(T)": 208.9}], "agreement": {"margin": 4.0, "all methods": {"on_each_member's_sign": {"agree": 6, "disagree": 0}, "on_each_pair's_order": {"agree": 15, "disagree": 0}}, "PBE0-D3(BJ) against ωB97M-V": {"on_each_member's_sign": {"agree": 6, "disagree": 0}, "on_each_pair's_order": {"agree": 15, "disagree": 0}, "mean_difference": -15.1, "mean_absolute_difference_as_percent_of_the_mean_size": 7.7, "mean_absolute_difference_in_changes_between_members_as_percent_of_their_mean_size": 10.7}, "r²SCAN-D4 against ωB97M-V": {"on_each_member's_sign": {"agree": 6, "disagree": 0}, "on_each_pair's_order": {"agree": 15, "disagree": 0}, "mean_difference": -29.7, "mean_absolute_difference_as_percent_of_the_mean_size": 15.1, "mean_absolute_difference_in_changes_between_members_as_percent_of_their_mean_size": 13.2}, "ωB97M(2) against ωB97M-V": {"on_each_member's_sign": {"agree": 6, "disagree": 0}, "on_each_pair's_order": {"agree": 15, "disagree": 0}, "mean_difference": 1.42, "mean_absolute_difference_as_percent_of_the_mean_size": 0.7, "mean_absolute_difference_in_changes_between_members_as_percent_of_their_mean_size": 2.0}, "CCSD(T) against ωB97M-V": {"on_each_member's_sign": {"agree": 6, "disagree": 0}, "on_each_pair's_order": {"agree": 15, "disagree": 0}, "mean_difference": -7.37, "mean_absolute_difference_as_percent_of_the_mean_size": 4.3, "mean_absolute_difference_in_changes_between_members_as_percent_of_their_mean_size": 11.6}}}]}